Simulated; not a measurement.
{"series": "Loss of AsH3 from MF4(AsH3) as a neutral molecule, in the gas", "what_changes": "the central atom, M", "about": "These values are gathered from the members' own records, and the series may have further members that aren't given here. A pair of members is compared in the methods that have both. The methods disagree on it if two put it in opposite orders, each by more than any stated margin, and it's otherwise too close to tell if one is within that margin. Signs are counted likewise. A percentage is null where the mean size is within the margin. Agreement between methods doesn't show that they're right.", "quantities": [{"quantity": "the reaction's enthalpy at 298 K, in kJ/mol", "methods_and_checks": ["Single points, in Gaussian bases, on PBE0-D3(BJ) structures, with shared vibrational and spin–orbit terms. CCSD(T) is in a triple-zeta basis, with MP2's correction to quadruple zeta. A member may never have been made. The check that follows covers only the members that are marked as within it. On 25 measured binding enthalpies of neutral ligands (mostly CO on transition metals, and amines and ethers on group 13), ωB97M-V is off by a mean of 13 kJ/mol (12%), and misses the marks that were set beforehand."], "members": [{"member": "TiF4(AsH3)", "ωB97M-V": 10.9, "PBE0-D3(BJ)": 12.5, "r²SCAN-D4": 11.8, "ωB97M(2)": 12.9, "CCSD(T)": 12.8}, {"member": "ZrF4(AsH3)", "ωB97M-V": 27.5, "PBE0-D3(BJ)": 27.4, "r²SCAN-D4": 26.5, "ωB97M(2)": 29.9, "CCSD(T)": 29.0}, {"member": "HfF4(AsH3)", "ωB97M-V": 30.3, "PBE0-D3(BJ)": 29.9, "r²SCAN-D4": 29.0, "ωB97M(2)": 33.6, "CCSD(T)": 29.9}, {"member": "SiF4(AsH3)", "note": "In the lowest form found, AsH3 is only loosely held, over 1.3 times the sum of the covalent radii from the centre.", "ωB97M-V": 2.8, "PBE0-D3(BJ)": 3.3, "r²SCAN-D4": 2.5, "ωB97M(2)": 1.7, "CCSD(T)": 1.6}, {"member": "GeF4(AsH3)", "note": "In the lowest form found, AsH3 is only loosely held, over 1.3 times the sum of the covalent radii from the centre.", "ωB97M-V": 6.9, "PBE0-D3(BJ)": 7.0, "r²SCAN-D4": 6.8, "ωB97M(2)": 5.5, "CCSD(T)": 4.5}, {"member": "SnF4(AsH3)", "ωB97M-V": 39.7, "PBE0-D3(BJ)": 44.5, "r²SCAN-D4": 45.6, "ωB97M(2)": 40.8, "CCSD(T)": 35.6}], "agreement": {"margin": 4.0, "all methods": {"on_each_member's_sign": {"agree": 5, "disagree": 0, "too_close_to_tell": 1}, "on_each_pair's_order": {"agree": 12, "disagree": 0, "too_close_to_tell": 3}}, "PBE0-D3(BJ) against ωB97M-V": {"on_each_member's_sign": {"agree": 5, "disagree": 0, "too_close_to_tell": 1}, "on_each_pair's_order": {"agree": 12, "disagree": 0, "too_close_to_tell": 3}, "mean_difference": 1.08, "mean_absolute_difference_as_percent_of_the_mean_size": 6.4, "mean_absolute_difference_in_changes_between_members_as_percent_of_their_mean_size": 11.6}, "r²SCAN-D4 against ωB97M-V": {"on_each_member's_sign": {"agree": 5, "disagree": 0, "too_close_to_tell": 1}, "on_each_pair's_order": {"agree": 13, "disagree": 0, "too_close_to_tell": 2}, "mean_difference": 0.683, "mean_absolute_difference_as_percent_of_the_mean_size": 8.0, "mean_absolute_difference_in_changes_between_members_as_percent_of_their_mean_size": 15.4}, "ωB97M(2) against ωB97M-V": {"on_each_member's_sign": {"agree": 5, "disagree": 0, "too_close_to_tell": 1}, "on_each_pair's_order": {"agree": 12, "disagree": 0, "too_close_to_tell": 3}, "mean_difference": 1.05, "mean_absolute_difference_as_percent_of_the_mean_size": 9.6, "mean_absolute_difference_in_changes_between_members_as_percent_of_their_mean_size": 12.9}, "CCSD(T) against ωB97M-V": {"on_each_member's_sign": {"agree": 5, "disagree": 0, "too_close_to_tell": 1}, "on_each_pair's_order": {"agree": 12, "disagree": 0, "too_close_to_tell": 3}, "mean_difference": -0.783, "mean_absolute_difference_as_percent_of_the_mean_size": 9.7, "mean_absolute_difference_in_changes_between_members_as_percent_of_their_mean_size": 15.7}}}, {"quantity": "the length of the bond that breaks, in Å", "methods_and_checks": ["Relaxed in PBE0-D3(BJ), in the DFT code. On 33 measured gas-phase bond lengths, PBE0-D3(BJ) is off by a mean of 0.009 Å (0.5%), and passes the marks that were set beforehand."], "members": [{"member": "TiF4(AsH3)", "PBE0-D3(BJ)": 3.098}, {"member": "ZrF4(AsH3)", "PBE0-D3(BJ)": 3.117}, {"member": "HfF4(AsH3)", "PBE0-D3(BJ)": 3.067}, {"member": "SnF4(AsH3)", "PBE0-D3(BJ)": 2.819}]}]}